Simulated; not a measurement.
{"formula": "CaZrO3", "space_group": "Pnma", "property": "relaxed structure and ground state", "method": {"name": "PBE+D3", "program": "dft", "in_general": "The crystal is relaxed with density functional theory in a plane-wave PAW code, using PBE+D3, with spin. That is PBE, a GGA functional, with the D3(BJ) correction for dispersion forces. DFT starts from a learned potential's guess (PET-MAD or PET-OMat) where that lies near the starting structure, and from the starting structure too where the guess goes far. A few collinear magnetic orders are tried wherever a moment survives, and the relaxation keeps the starting symmetry unless such an order lowers it. All this is at 0 K, for perfectly ordered crystals, without zero-point energy, spin–orbit coupling or a Hubbard U."}, "structure": {"cell": {"a": 5.769, "b": 8.008, "c": 5.573}, "sites": [["Ca", "4c", 0.0517, 0.25, 0.4866], ["Zr", "4a", 0, 0, 0], ["O", "4c", 0.4579, 0.25, 0.6091], ["O", "8d", 0.1993, 0.5578, 0.6965]], "relaxed_in": "PBE+D3", "starting_structure": "a measured one from the Crystallography Open Database", "before_relaxation": {"space_group": "Pnma", "cell": {"a": 5.759, "b": 8.007, "c": 5.583}, "sites": [["Ca", "4c", 0.0495, 0.25, 0.4878], ["Zr", "4a", 0, 0, 0], ["O", "4c", 0.4599, 0.25, 0.6044], ["O", "8d", 0.2, 0.5554, 0.6976]]}}, "values": {"volume_Å3_per_atom": 12.87, "density_g_per_cm3": 4.63, "formation_energy_eV_per_atom": -3.388, "band_gap_eV": 4.05, "least_direct_gap_eV": 4.05, "magnetic_order": "none"}, "measured": ["Measured at an unlisted temperature: a = 5.759 Å, b = 8.007 Å and c = 5.583 Å (Levin et al., Journal of Solid State Chemistry 175, 170, 2003; COD 1532747). The relaxed volume is the same. In the measured cell, the relaxed fractional coordinates put every atom within 0.03 Å of its measured place."], "notes_on_the_results": {"notes": ["Relaxed CaZrO₃: space group Pnma, 20 atoms in the primitive cell, 12.87 Å³ per atom, 4.63 g/cm³", "Neighbours: Ca has 8 O at 2.32 to 2.86 Å [1 more O at 3.36 Å]. Zr has 6 O (4 at 2.10 and 2 at 2.11 Å) [ZrO₆ octahedron]. O1 has 2 Zr at 2.11 Å (144° apart) and 2 Ca at 2.32 and 2.44 Å. O2 has 2 Zr at 2.10 Å (145° apart) and 3 Ca (1 at 2.35, 1 at 2.65 and 1 at 2.86 Å). The shortest Ca–Zr distance is 3.27 Å and Ca–Ca 3.91 Å.", "Formation energy: −3.388 eV per atom, from fcc Ca (space group Fm-3m), hcp Zr (space group P6_3/mmc) and O₂ molecules.", "Magnetism: no moments survive from a start with parallel spins.", "Band gap (PBE+D3): 4.05 eV, direct, at Γ."]}, "run_times": {"this_calculation": ["PBE+D3 single point, 2 runs (20 atoms): 9 s (36 k-points, spin-polarised) and 17 s (150 k-points) on 4 vCPUs (AMD EPYC).", "PBE+D3 relaxation (20 atoms, 36 k-points, 4 steps): 15 s on 4 vCPUs (AMD EPYC).", "PBE+D3 single point with band energies, 2 runs (20 atoms, 36 k-points): 17 s (bands at 25 k-points) and 36 s (bands at 72 k-points) on 4 vCPUs (AMD EPYC).", "s-dftd3, D3 dispersion energies at several volumes (20 atoms): 1 s on 4 vCPUs (Intel Xeon).", "Together these used 6.3 vCPU-minutes."]}}